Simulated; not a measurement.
{"formula": "Sr2LaSi6", "space_group": "P6/mmm", "property": "plasma frequency and Fermi velocity", "method": {"name": "r²SCAN", "program": "The DFT code and BoltzTraP2 26.3.1", "known_error": "In our tests on 28 metals, its plasma frequencies missed the measured ones by 13% in the median and were mostly too high, most of all in the magnets Fe and FeSn, at 1.7 and 2.6 times the measured."}, "notes": ["BoltzTraP2 interpolated the bands from 555 irreducible k-points. The sums over the Fermi surface are at 300 K, without spin–orbit coupling. The plasma frequency is Drude's, unscreened. All electrons are taken to have one mean free path λ, which isn't calculated. Correlations that make electrons heavier are left out."], "structure": {"cell": {"a": 7.139, "c": 4.569}, "sites": [["Sr", "2c", "1/3", "2/3", 0], ["La", "1a", 0, 0, 0], ["Si", "6k", 0.3315, 0, 0.5]], "relaxed_in": "r²SCAN", "starting_structure": "a calculated one from the Alexandria database"}, "values": {"plasma_frequency_eV": 4.91, "rms_fermi_velocity_1e5_m_per_s": 6.32, "resistivity_times_mean_free_path_1e-16_ohm_m2": 13.6, "lowest_plasma_frequency_eV": 3.11, "highest_plasma_frequency_eV": 5.6, "resistivity_times_mean_free_path_along_best_axis_1e-16_ohm_m2": 10.6, "resistivity_times_mean_free_path_along_worst_axis_1e-16_ohm_m2": 31.2}, "ground_state": {"method": "r²SCAN", "program": "dft", "energy_above_hull_meV_per_atom": 62, "magnetic_order": "none"}, "notes_on_the_results": {"notes": ["The plasma frequency is 5.60 eV in the ab plane and 3.11 along c, with a root mean square of 4.91. On their own k-mesh, these sums have 0.52 states per eV and atom at the Fermi level.", "The resistivity times λ is 10.6 × 10⁻¹⁶ Ω m² in the ab plane and 31.2 along c, with a harmonic mean of 13.6."]}, "run_times": {"this_property": ["r²SCAN single point with band energies, 2 runs (9 atoms, 324 k-points): 10 s (bands at 96 k-points) and 14 s (bands at 48 k-points) on 4 vCPUs (AMD EPYC).", "r²SCAN single point with band energies, 5 runs (9 atoms, 324 k-points): from 8 s (bands at 320 k-points) to 11 s (bands at 555 k-points) on 16 vCPUs (AMD EPYC), summing to 45 s.", "BoltzTraP2, band interpolation and Boltzmann transport, 4 runs (9 atoms, 5 bands): from 4 s (231 irreducible k-points) to 7 s (555 irreducible k-points) on 4 vCPUs (AMD EPYC), summing to 21 s.", "Together these used 15 vCPU-minutes."]}}